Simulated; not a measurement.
{"formula": "MgVPd14", "space_group": "P4/mmm", "property": "orbital make-up of the electronic states", "method": {"name": "r²SCAN, with Löwdin's projections of the states", "program": "our DFT code", "known_error": "In our tests on 61 crystals, our DFT code and VASP agreed within 0.05 eV on a centre and 1 point on a share nine times in ten, but another choice of orbitals often changes a share by 10 to 60% of itself, and typically moves a centre by 0.1 eV, or by 0.3 for an early metal's d and 0.7 for a metal's p."}, "notes": ["Our DFT code projects the states on free atoms' orbitals, made orthogonal by Löwdin's method, and our own script averages over energy, so counts and shares are approximate.", "A shell's centre is the mean energy of the middle 80% of its filled states, over all its element's atoms, and its marks are the means around their 10% and 90% points. Its count includes its share of the bonds, so a formally empty shell has one too.", "Energies are from the Fermi level, and states are counted down to −12 eV, or −17 for V 3d. A shell may have gaps between its marks, so its centre is a mean and needn't be a level. Weight in a distant band can pull a mark far out, and the centre too.", "Densities of states are of both spins, and are converged to about 5%, except beside narrow peaks and in dips. Those at the Fermi level are averaged over about 0.1 eV, so beside a steep edge they take in its tail.", "The rest of the states lies in shells that aren't named, such as most elements' outer s, or in no orbital, as between the atoms. Most metals' empty p shells aren't projected on, so their neighbours' counts and shares take in part of that weight.", "The remaining notes are on the crystal's structure and ground state.", "r²SCAN can give a metal moments that are too large, or that the real one lacks, and can choose the wrong order."], "values": {"filled_shells": {"V 3d": {"electrons_per_atom": 3.6, "centre_eV": -2.05, "lower_mark_eV": -4.6, "upper_mark_eV": -0.2}, "Pd 4d": {"electrons_per_atom": 9.3, "centre_eV": -2.65, "lower_mark_eV": -4.6, "upper_mark_eV": -0.6}}, "states_at_the_fermi_level_per_eV_per_atom": 1.09, "mean_states_per_eV_per_atom_in_ranges_from_the_fermi_level": {"−1.5 to 0 eV": 1.56, "−0.3 to 0 eV": 1.44, "0 to 0.3 eV": 0.88, "0 to 1.5 eV": 0.49}, "shares_at_the_fermi_level_percent": {"Pd 4d": 80, "V 3d": 11, "the rest": 9}, "states_at_the_fermi_level_per_eV_per_atom_of_its_element": {"V 3d": 2.0, "Pd 4d": 1.0}}, "structure": {"cell": {"a": 5.51, "c": 7.828}, "sites": [["Mg", "1a", 0, 0, 0], ["V", "1c", 0.5, 0.5, 0], ["Pd", "1b", 0, 0, 0.5], ["Pd", "1d", 0.5, 0.5, 0.5], ["Pd", "2e", 0, 0.5, 0.5], ["Pd", "2f", 0, 0.5, 0], ["Pd", "8r", 0.2528, 0.2528, 0.2446]], "relaxed_in": "r²SCAN", "starting_structure": "a calculated one from the Alexandria database"}, "ground_state": {"method": "r²SCAN", "program": "our DFT code", "energy_above_hull_meV_per_atom": 20, "magnetic_order": "ferromagnetic"}, "notes_on_the_results": {"notes": ["Within 1.5 eV of the Fermi level the density of states, per eV and atom and averaged over about 0.1 eV, is highest (2.11) at the lower end of that range. Within 1.5 eV of the Fermi level it is lowest (0.25) at +1.25 eV."]}, "run_times": {"this_property": ["Our DFT code, r²SCAN single point with density of states (16 atoms, 245 k-points, 1,296-point k-mesh for the density of states, spin-polarised): 1.9 min on 16 vCPUs (Intel Xeon)."]}}